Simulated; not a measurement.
{"material": "amorphous Al₀.₉Ge₀.₁O₁.₅₅ on Ge", "family": "amorphous insulators on silicon, germanium and other cubic channels", "design": {"channel": "Ge", "host": "Al", "guest": "Ge", "share": 0.1, "nitrogen": 0}, "what": "one periodic stack of amorphous Al₀.₉Ge₀.₁O₁.₅₅ and Ge(001), with two interfaces", "formula": "Al54Ge94O109", "method": "A stack is periodic, with two abrupt interfaces on Ge(001), and has no native oxide, interlayer, hydrogen or fixed charge. The insulator has just enough extra anions to take the electrons of the faces' cut bonds. The insulator was melted and quenched between the faces by the learned potential PET-MAD, with every mass set to 25 u, under restraints that keep the channel whole, its back bonds free of anions, the anions apart and the film unpolarised. Then r²SCAN relaxed it for up to about eight steps at one k-point, with the channel's inner planes held, and lined up the two sides by the potentials at their atoms. The insulator's edges are medians over 6 cells of the glass alone, which PET-MAD quenched and r²SCAN relaxed. They are from PBE0 with 1/ε∞ of exact exchange, in one snapshot of PET-MAD's zero-point and 300 K vibrations. The channel's edges are HSE06's at r²SCAN's lattice, with the valence edge raised as spin–orbit coupling raises r²SCAN's. The code is our DFT code, but for the channel's lattice and spin–orbit shift and the glass's ε∞, which are VASP's.", "check_against_measurements": {"summary": "This method failed its check, against internal photoemission from one group on 12 channels and photoemission from seven groups on silicon. Between channels, a change in the insulator's conduction edge over the channel's valence edge was 0.68 eV off (root mean square), where 0.5 was allowed and predicting no change gives 0.70. A change of insulator was 0.69 eV off for electrons, against 0.64, and 0.87 for holes, against 0.92. Without silica, both were about twice as far off as predicting no change. Against internal photoemission, the conduction edges of insulators other than silica lay 0.5 eV too low on silicon, on average, and 0.5 eV too high on germanium. Barriers for holes were 0.7 eV too high on average, and Al₂O₃'s and HfO₂'s on silicon 0.9 to 2.3 eV too high. Nine of the alloy channels weren't compared, SiGe among them. The channel's gap, which the barrier for electrons subtracts, is unchecked, as are the density, the permittivity and the bonds.", "properties": {}}, "caveats": ["The potential feels no long-range field, and it sets where the ions near the interface end up, and so the interface's dipole. Melting eight pairs again in r²SCAN moved their mean barriers by up to 0.7 eV, and the standard errors leave that out.", "A stack has a gap if r²SCAN gives it over 0.3 eV at its one k-point. The others are averaged in, and the mean is unsound if they are the majority.", "By our own rule, a cell is partly crystallised if its cations' strongest Bragg peak is over half a perfect crystal's. Glassy ones have 0.15 to 0.4 of it, and some lie between.", "The hybrid's gaps of these glasses can miss those of real films by about 2 eV either way. Silica's is 9.9 eV against a measured 8.9 (Afanas'ev and Stesmans, 2000)."], "against_photoemission": "This very pair wasn't compared. In the check's Al₂O₃ on Ge, the insulator's conduction edge over the channel's valence edge is 0.58 eV above one group's measured value, and the barrier for holes is 0.48 eV above what follows from that group's gap of the insulator. This design may miss by another amount.", "this_stack": {"electron_barrier_ev": 2.466, "hole_barrier_ev": 3.926, "r2scan_gap_at_one_k_point_ev": 0.564}, "mean_of_all_stacks": {"electron_barrier_ev": 2.369, "hole_barrier_ev": 4.023, "percent_with_a_gap": 90.0}, "partly_crystallised": false, "strongest_bragg_peak_of_the_cations": 0.15, "mean_atom_of_the_channel_faces": {"bonds_to_insulator_anions": 2.125, "bonds_to_insulator_cations": 0.125, "bonds_along_the_face": 0.0, "share_with_under_four_bonds": 0.062}, "largest_force_left_ev_angstrom": 0.054, "quench_ps": 13.8, "structure_from_learned_potential": {"lattice_angstrom": [[11.361, 0.0, 0.0], [0.0, 11.361, 0.0], [0.0, 0.0, 32.11]], "sites_fractional": [["Ge", 0.0226, 0.013, 0.451], ["Ge", 0.2386, 0.2222, 0.4505], ["Ge", 0.9786, 0.4929, 0.4385], ["Ge", 0.2519, 0.7339, 0.4494], ["Ge", 0.5186, 0.0178, 0.4361], ["Ge", 0.7393, 0.2277, 0.4376], ["Ge", 0.5314, 0.5214, 0.4464], ["Ge", 0.7278, 0.7516, 0.4387], ["Ge", 0.1318, 0.3716, 0.4042], ["Ge", 0.3723, 0.1313, 0.3982], ["Ge", 0.1317, 0.8752, 0.4044], ["Ge", 0.3844, 0.6227, 0.4017], ["Ge", 0.6229, 0.3738, 0.399], ["Ge", 0.885, 0.1128, 0.3996], ["Ge", 0.6223, 0.8788, 0.392], ["Ge", 0.8755, 0.6398, 0.3974], ["Ge", 0.0039, 0.2511, 0.3566], ["Ge", 0.2513, 0.9988, 0.356], ["Ge", 0.0066, 0.7572, 0.3553], ["Ge", 0.2515, 0.4985, 0.3575], ["Ge", 0.4977, 0.2533, 0.3542], ["Ge", 0.7552, 0.001, 0.353], ["Ge", 0.4961, 0.7485, 0.3531], ["Ge", 0.7516, 0.5023, 0.3553], ["Ge", 0.125, 0.125, 0.3096], ["Ge", 0.375, 0.375, 0.3096], ["Ge", 0.125, 0.625, 0.3096], ["Ge", 0.375, 0.875, 0.3096], ["Ge", 0.625, 0.125, 0.3096], ["Ge", 0.875, 0.375, 0.3096], ["Ge", 0.625, 0.625, 0.3096], ["Ge", 0.875, 0.875, 0.3096], ["Ge", 0.0, 0.0, 0.2654], ["Ge", 0.25, 0.25, 0.2654], ["Ge", 0.0, 0.5, 0.2654], ["Ge", 0.25, 0.75, 0.2654], ["Ge", 0.5, 0.0, 0.2654], ["Ge", 0.75, 0.25, 0.2654], ["Ge", 0.5, 0.5, 0.2654], ["Ge", 0.75, 0.75, 0.2654], ["Ge", 0.125, 0.375, 0.2211], ["Ge", 0.375, 0.125, 0.2211], ["Ge", 0.125, 0.875, 0.2211], ["Ge", 0.375, 0.625, 0.2211], ["Ge", 0.625, 0.375, 0.2211], ["Ge", 0.875, 0.125, 0.2211], ["Ge", 0.625, 0.875, 0.2211], ["Ge", 0.875, 0.625, 0.2211], ["Ge", 0.0, 0.25, 0.1769], ["Ge", 0.25, 0.0, 0.1769], ["Ge", 0.0, 0.75, 0.1769], ["Ge", 0.25, 0.5, 0.1769], ["Ge", 0.5, 0.25, 0.1769], ["Ge", 0.75, 0.0, 0.1769], ["Ge", 0.5, 0.75, 0.1769], ["Ge", 0.75, 0.5, 0.1769], ["Ge", 0.125, 0.125, 0.1327], ["Ge", 0.375, 0.375, 0.1327], ["Ge", 0.125, 0.625, 0.1327], ["Ge", 0.375, 0.875, 0.1327], ["Ge", 0.625, 0.125, 0.1327], ["Ge", 0.875, 0.375, 0.1327], ["Ge", 0.625, 0.625, 0.1327], ["Ge", 0.875, 0.875, 0.1327], ["Ge", 0.9903, 0.0064, 0.0903], ["Ge", 0.2482, 0.2531, 0.0898], ["Ge", 0.0051, 0.4956, 0.0857], ["Ge", 0.2541, 0.7457, 0.0882], ["Ge", 0.4992, 0.0009, 0.0858], ["Ge", 0.7533, 0.2497, 0.0874], ["Ge", 0.5015, 0.5002, 0.0881], ["Ge", 0.7523, 0.7525, 0.0866], ["Ge", 0.1441, 0.378, 0.0404], ["Ge", 0.3636, 0.1266, 0.045], ["Ge", 0.1169, 0.8764, 0.0534], ["Ge", 0.3778, 0.62, 0.0416], ["Ge", 0.6348, 0.3827, 0.0456], ["Ge", 0.8717, 0.1226, 0.0411], ["Ge", 0.6306, 0.8801, 0.0403], ["Ge", 0.8855, 0.633, 0.0428], ["Ge", 0.0361, 0.2121, 0.0019], ["Ge", 0.2281, 0.9937, 0.006], ["Ge", 0.0106, 0.7712, 0.9997], ["Ge", 0.2388, 0.5341, 0.9872], ["Ge", 0.4979, 0.2572, 0.0087], ["Ge", 0.7722, 0.9818, 0.9916], ["Ge", 0.5195, 0.7358, 0.9993], ["Ge", 0.7505, 0.5213, 0.0003], ["O", 0.1057, 0.6833, 0.5545], ["Al", 0.8366, 0.4291, 0.8328], ["Al", 0.8511, 0.3832, 0.5014], ["O", 0.969, 0.9491, 0.496], ["O", 0.9064, 0.4123, 0.883], ["Al", 0.6357, 0.1548, 0.9305], ["Al", 0.8674, 0.8359, 0.78], ["Al", 0.0282, 0.0752, 0.7811], ["O", 0.4267, 0.3528, 0.9714], ["O", 0.2971, 0.6235, 0.938], ["O", 0.1407, 0.9988, 0.8913], ["Al", 0.2741, 0.9397, 0.8675], ["O", 0.1872, 0.4206, 0.9525], ["Al", 0.9475, 0.9198, 0.5484], ["Ge", 0.7728, 0.1728, 0.8101], ["O", 0.1434, 0.1069, 0.7434], ["Al", 0.7088, 0.0132, 0.7382], ["O", 0.2274, 0.2424, 0.8915], ["Al", 0.8337, 0.5521, 0.9048], ["O", 0.0938, 0.9173, 0.5716], ["O", 0.0279, 0.1249, 0.6654], ["Al", 0.076, 0.0675, 0.6071], ["Al", 0.3198, 0.9318, 0.6475], ["O", 0.6919, 0.6742, 0.6275], ["Al", 0.7289, 0.6514, 0.8196], ["O", 0.343, 0.5578, 0.6004], ["O", 0.3779, 0.4205, 0.8889], ["O", 0.3364, 0.6596, 0.8358], ["Al", 0.2384, 0.7442, 0.8046], ["O", 0.5574, 0.2058, 0.6311], ["Al", 0.0706, 0.3484, 0.5703], ["Al", 0.2847, 0.3272, 0.6954], ["Al", 0.3969, 0.1974, 0.6365], ["Al", 0.3343, 0.6615, 0.6371], ["O", 0.5167, 0.2353, 0.9018], ["Al", 0.5248, 0.1546, 0.7491], ["O", 0.7704, 0.2436, 0.4915], ["O", 0.1736, 0.6203, 0.4724], ["O", 0.3529, 0.2706, 0.5879], ["Al", 0.968, 0.5624, 0.6342], ["O", 0.3504, 0.0529, 0.545], ["O", 0.7427, 0.3213, 0.8158], ["Al", 0.8321, 0.0668, 0.895], ["O", 0.6419, 0.6319, 0.9848], ["O", 0.2808, 0.8085, 0.8972], ["O", 0.4557, 0.7387, 0.6651], ["O", 0.1433, 0.1352, 0.8184], ["O", 0.284, 0.8003, 0.6146], ["O", 0.8725, 0.5418, 0.6783], ["O", 0.9688, 0.1595, 0.8924], ["O", 0.8889, 0.2898, 0.6791], ["Al", 0.0381, 0.2936, 0.6528], ["O", 0.428, 0.9332, 0.4696], ["Al", 0.3932, 0.6962, 0.7197], ["Al", 0.7855, 0.4073, 0.6716], ["Al", 0.3428, 0.9171, 0.7542], ["O", 0.8637, 0.3838, 0.4456], ["Al", 0.0447, 0.5769, 0.8518], ["Al", 0.593, 0.4768, 0.753], ["O", 0.9901, 0.4109, 0.6172], ["O", 0.5405, 0.4323, 0.5806], ["Al", 0.1106, 0.5641, 0.5193], ["O", 0.7659, 0.2207, 0.915], ["Ge", 0.1939, 0.8, 0.567], ["O", 0.7415, 0.2199, 0.5688], ["Al", 0.8392, 0.4231, 0.5806], ["O", 0.7483, 0.5406, 0.856], ["O", 0.9514, 0.516, 0.811], ["Al", 0.8638, 0.7801, 0.8844], ["O", 0.1471, 0.3854, 0.6793], ["O", 0.5, 0.7488, 0.945], ["Ge", 0.4093, 0.9261, 0.5245], ["Al", 0.3875, 0.2027, 0.539], ["O", 0.2999, 0.6033, 0.6875], ["O", 0.4322, 0.0348, 0.6387], ["O", 0.0784, 0.8172, 0.9483], ["Al", 0.788, 0.0859, 0.5877], ["O", 0.7611, 0.0928, 0.6414], ["O", 0.1051, 0.0674, 0.9737], ["O", 0.7505, 0.0725, 0.8502], ["O", 0.9733, 0.5175, 0.4938], ["O", 0.6795, 0.7197, 0.7078], ["O", 0.4773, 0.8436, 0.7406], ["O", 0.6491, 0.6227, 0.4517], ["O", 0.7245, 0.5646, 0.7732], ["Al", 0.684, 0.8512, 0.5328], ["Al", 0.9003, 0.2925, 0.9169], ["O", 0.5054, 0.6123, 0.743], ["Al", 0.6064, 0.6432, 0.925], ["Ge", 0.6132, 0.7644, 0.6591], ["O", 0.2833, 0.7557, 0.7532], ["O", 0.495, 0.4731, 0.8035], ["Al", 0.4109, 0.3537, 0.7861], ["O", 0.9063, 0.9045, 0.98], ["Al", 0.1141, 0.1422, 0.8721], ["Ge", 0.4932, 0.3837, 0.9231], ["O", 0.5057, 0.4947, 0.4984], ["O", 0.1232, 0.125, 0.4675], ["O", 0.7182, 0.0134, 0.5441], ["Al", 0.259, 0.1713, 0.7793], ["O", 0.9571, 0.6492, 0.8895], ["O", 0.2735, 0.8966, 0.813], ["Al", 0.6694, 0.1524, 0.5209], ["O", 0.1066, 0.5501, 0.7403], ["O", 0.393, 0.3618, 0.6578], ["Ge", 0.2269, 0.3993, 0.9011], ["O", 0.979, 0.2934, 0.9618], ["O", 0.917, 0.1756, 0.7932], ["O", 0.3775, 0.0461, 0.8758], ["O", 0.6893, 0.4615, 0.7093], ["O", 0.7356, 0.8416, 0.4816], ["Al", 0.3805, 0.1938, 0.8721], ["O", 0.2925, 0.8189, 0.5246], ["O", 0.9338, 0.3406, 0.5456], ["O", 0.9109, 0.926, 0.8977], ["O", 0.5902, 0.0746, 0.7075], ["O", 0.8291, 0.8225, 0.5628], ["Al", 0.398, 0.4189, 0.6047], ["O", 0.591, 0.7171, 0.8093], ["O", 0.9348, 0.0463, 0.583], ["O", 0.2836, 0.1815, 0.6779], ["O", 0.9808, 0.9321, 0.7858], ["O", 0.8968, 0.7, 0.7506], ["O", 0.7244, 0.0188, 0.9377], ["O", 0.2909, 0.317, 0.7516], ["Al", 0.482, 0.6143, 0.8255], ["Al", 0.6203, 0.2962, 0.591], ["Al", 0.7846, 0.6042, 0.7205], ["O", 0.0945, 0.6265, 0.6499], ["O", 0.7205, 0.8751, 0.763], ["O", 0.2997, 0.8813, 0.9783], ["O", 0.3649, 0.2454, 0.8207], ["Al", 0.8713, 0.1328, 0.6784], ["Al", 0.5926, 0.058, 0.6517], ["O", 0.6357, 0.9086, 0.6482], ["Al", 0.1785, 0.069, 0.6902], ["O", 0.6227, 0.1107, 0.4637], ["O", 0.6624, 0.6722, 0.5444], ["Al", 0.0364, 0.9588, 0.9322], ["O", 0.5413, 0.2177, 0.541], ["O", 0.7441, 0.4505, 0.5352], ["O", 0.8281, 0.7689, 0.83], ["O", 0.6584, 0.117, 0.7773], ["O", 0.8267, 0.488, 0.9545], ["O", 0.5342, 0.8702, 0.5461], ["Al", 0.7725, 0.6867, 0.5819], ["O", 0.7511, 0.6983, 0.9119], ["O", 0.5124, 0.6359, 0.8795], ["O", 0.8799, 0.579, 0.5893], ["O", 0.0966, 0.6844, 0.8145], ["O", 0.7381, 0.3871, 0.6206], ["Al", 0.228, 0.7668, 0.9502], ["O", 0.8455, 0.0513, 0.7216], ["O", 0.1529, 0.4795, 0.8652], ["O", 0.278, 0.9415, 0.7023], ["O", 0.3184, 0.2582, 0.4942], ["Al", 0.0126, 0.6145, 0.7725], ["Al", 0.6047, 0.5255, 0.5392], ["Al", 0.1539, 0.5473, 0.6907], ["O", 0.3866, 0.0797, 0.7627], ["O", 0.0986, 0.2246, 0.6018], ["Al", 0.5999, 0.7629, 0.7554], ["O", 0.1498, 0.6649, 0.992], ["O", 0.6067, 0.4792, 0.9268], ["O", 0.5253, 0.3125, 0.7513], ["Al", 0.3694, 0.682, 0.8928], ["O", 0.1894, 0.0088, 0.6369], ["O", 0.1608, 0.44, 0.5442], ["O", 0.5858, 0.158, 0.9808]]}, "structure_after_r2scan": {"lattice_angstrom": [[11.361, 0.0, 0.0], [0.0, 11.361, 0.0], [0.0, 0.0, 32.11]], "sites_fractional": [["Ge", 0.0155, 0.013, 0.4495], ["Ge", 0.2319, 0.2209, 0.4482], ["Ge", 0.9714, 0.4883, 0.4366], ["Ge", 0.2398, 0.7244, 0.4444], ["Ge", 0.5123, 0.0118, 0.4346], ["Ge", 0.7309, 0.2235, 0.4358], ["Ge", 0.5283, 0.519, 0.4443], ["Ge", 0.7231, 0.7465, 0.4371], ["Ge", 0.1278, 0.3715, 0.4037], ["Ge", 0.3681, 0.1286, 0.3977], ["Ge", 0.1254, 0.876, 0.4038], ["Ge", 0.3834, 0.6226, 0.4004], ["Ge", 0.6181, 0.371, 0.3981], ["Ge", 0.8798, 0.1133, 0.3991], ["Ge", 0.6208, 0.8765, 0.3913], ["Ge", 0.8739, 0.6391, 0.3971], ["Ge", 0.0017, 0.2498, 0.3558], ["Ge", 0.2495, 0.996, 0.355], ["Ge", 0.0046, 0.7544, 0.3542], ["Ge", 0.2489, 0.4972, 0.3565], ["Ge", 0.4948, 0.2501, 0.3532], ["Ge", 0.7536, 0.9995, 0.3521], ["Ge", 0.4951, 0.7481, 0.3519], ["Ge", 0.7496, 0.5005, 0.355], ["Ge", 0.125, 0.125, 0.3096], ["Ge", 0.375, 0.375, 0.3096], ["Ge", 0.125, 0.625, 0.3096], ["Ge", 0.375, 0.875, 0.3096], ["Ge", 0.625, 0.125, 0.3096], ["Ge", 0.875, 0.375, 0.3096], ["Ge", 0.625, 0.625, 0.3096], ["Ge", 0.875, 0.875, 0.3096], ["Ge", 0.0, 0.0, 0.2654], ["Ge", 0.25, 0.25, 0.2654], ["Ge", 0.0, 0.5, 0.2654], ["Ge", 0.25, 0.75, 0.2654], ["Ge", 0.5, 0.0, 0.2654], ["Ge", 0.75, 0.25, 0.2654], ["Ge", 0.5, 0.5, 0.2654], ["Ge", 0.75, 0.75, 0.2654], ["Ge", 0.125, 0.375, 0.2211], ["Ge", 0.375, 0.125, 0.2211], ["Ge", 0.125, 0.875, 0.2211], ["Ge", 0.375, 0.625, 0.2211], ["Ge", 0.625, 0.375, 0.2211], ["Ge", 0.875, 0.125, 0.2211], ["Ge", 0.625, 0.875, 0.2211], ["Ge", 0.875, 0.625, 0.2211], ["Ge", 0.0, 0.25, 0.1769], ["Ge", 0.25, 0.0, 0.1769], ["Ge", 0.0, 0.75, 0.1769], ["Ge", 0.25, 0.5, 0.1769], ["Ge", 0.5, 0.25, 0.1769], ["Ge", 0.75, 0.0, 0.1769], ["Ge", 0.5, 0.75, 0.1769], ["Ge", 0.75, 0.5, 0.1769], ["Ge", 0.125, 0.125, 0.1327], ["Ge", 0.375, 0.375, 0.1327], ["Ge", 0.125, 0.625, 0.1327], ["Ge", 0.375, 0.875, 0.1327], ["Ge", 0.625, 0.125, 0.1327], ["Ge", 0.875, 0.375, 0.1327], ["Ge", 0.625, 0.625, 0.1327], ["Ge", 0.875, 0.875, 0.1327], ["Ge", 0.9888, 0.0064, 0.0907], ["Ge", 0.2474, 0.2533, 0.0894], ["Ge", 0.0044, 0.495, 0.0856], ["Ge", 0.2534, 0.7456, 0.0883], ["Ge", 0.5004, 0.999, 0.0861], ["Ge", 0.7522, 0.2511, 0.0877], ["Ge", 0.5001, 0.5024, 0.088], ["Ge", 0.7501, 0.753, 0.0863], ["Ge", 0.1402, 0.3757, 0.0393], ["Ge", 0.3629, 0.1229, 0.0455], ["Ge", 0.116, 0.8769, 0.0536], ["Ge", 0.3753, 0.6204, 0.0403], ["Ge", 0.6316, 0.3827, 0.0454], ["Ge", 0.8712, 0.1245, 0.0414], ["Ge", 0.6285, 0.8784, 0.0382], ["Ge", 0.8813, 0.6312, 0.0423], ["Ge", 0.0353, 0.2084, 0.0011], ["Ge", 0.2264, 0.993, 0.0058], ["Ge", 0.0137, 0.7662, 0.0005], ["Ge", 0.2359, 0.5291, 0.9872], ["Ge", 0.4957, 0.2539, 0.0103], ["Ge", 0.7728, 0.9839, 0.9924], ["Ge", 0.5154, 0.734, 0.9969], ["Ge", 0.7449, 0.5202, 0.9998], ["O", 0.096, 0.6785, 0.5522], ["Al", 0.8308, 0.4138, 0.8321], ["Al", 0.8422, 0.3802, 0.4993], ["O", 0.9598, 0.9465, 0.4939], ["O", 0.9021, 0.3996, 0.8824], ["Al", 0.6294, 0.1471, 0.9314], ["Al", 0.8546, 0.8216, 0.7777], ["Al", 0.0174, 0.0589, 0.7796], ["O", 0.4165, 0.3421, 0.9724], ["O", 0.292, 0.6191, 0.9384], ["O", 0.127, 0.9867, 0.8914], ["Al", 0.2635, 0.935, 0.8674], ["O", 0.1781, 0.4189, 0.9517], ["Al", 0.9383, 0.9134, 0.5462], ["Ge", 0.7607, 0.1563, 0.8095], ["O", 0.1317, 0.0935, 0.7418], ["Al", 0.6935, 0.0005, 0.7357], ["O", 0.2038, 0.2348, 0.8905], ["Al", 0.8293, 0.5404, 0.9035], ["O", 0.0847, 0.9115, 0.5692], ["O", 0.0156, 0.1152, 0.6637], ["Al", 0.0647, 0.0586, 0.6054], ["Al", 0.3084, 0.9237, 0.6458], ["O", 0.6861, 0.6723, 0.626], ["Al", 0.7179, 0.6344, 0.8183], ["O", 0.3319, 0.5499, 0.5988], ["O", 0.3671, 0.3833, 0.8882], ["O", 0.3295, 0.6601, 0.8376], ["Al", 0.2295, 0.7377, 0.8048], ["O", 0.5455, 0.1975, 0.6289], ["Al", 0.0591, 0.341, 0.5689], ["Al", 0.2708, 0.3162, 0.6932], ["Al", 0.3853, 0.1885, 0.6343], ["Al", 0.3272, 0.6544, 0.6352], ["O", 0.5102, 0.2211, 0.9029], ["Al", 0.5124, 0.1449, 0.7488], ["O", 0.7622, 0.2401, 0.4895], ["O", 0.1708, 0.6139, 0.4714], ["O", 0.3425, 0.2628, 0.5857], ["Al", 0.9515, 0.5511, 0.6331], ["O", 0.3415, 0.048, 0.5413], ["O", 0.7357, 0.3054, 0.8166], ["Al", 0.8199, 0.0528, 0.8941], ["O", 0.6362, 0.6288, 0.9829], ["O", 0.2791, 0.8075, 0.8986], ["O", 0.4478, 0.7272, 0.6635], ["O", 0.1295, 0.1204, 0.8171], ["O", 0.2744, 0.7925, 0.6129], ["O", 0.8576, 0.5278, 0.6771], ["O", 0.9566, 0.1431, 0.8923], ["O", 0.8744, 0.2777, 0.6769], ["Al", 0.024, 0.2827, 0.651], ["O", 0.425, 0.9227, 0.468], ["Al", 0.381, 0.6871, 0.7184], ["Al", 0.77, 0.3943, 0.67], ["Al", 0.3324, 0.9076, 0.7526], ["O", 0.8562, 0.3809, 0.4437], ["Al", 0.0381, 0.5669, 0.8498], ["Al", 0.5774, 0.465, 0.7514], ["O", 0.9751, 0.4002, 0.6156], ["O", 0.5287, 0.4244, 0.5786], ["Al", 0.1028, 0.5578, 0.518], ["O", 0.7569, 0.2115, 0.9134], ["Ge", 0.1852, 0.7941, 0.565], ["O", 0.7325, 0.2144, 0.5669], ["Al", 0.8271, 0.4128, 0.5787], ["O", 0.7422, 0.5254, 0.8551], ["O", 0.9448, 0.5022, 0.8099], ["Al", 0.8544, 0.7673, 0.8818], ["O", 0.134, 0.3755, 0.6767], ["O", 0.4932, 0.7389, 0.9416], ["Ge", 0.4016, 0.9195, 0.5227], ["Al", 0.3789, 0.1974, 0.5365], ["O", 0.2856, 0.5993, 0.6853], ["O", 0.4211, 0.0257, 0.6362], ["O", 0.073, 0.8097, 0.9481], ["Al", 0.7769, 0.0793, 0.5856], ["O", 0.7474, 0.0837, 0.639], ["O", 0.1055, 0.0681, 0.9743], ["O", 0.7378, 0.0561, 0.8495], ["O", 0.9665, 0.5132, 0.4919], ["O", 0.6684, 0.7047, 0.7072], ["O", 0.4666, 0.8325, 0.7391], ["O", 0.6543, 0.6102, 0.4477], ["O", 0.7114, 0.5473, 0.7721], ["Al", 0.6735, 0.8464, 0.5316], ["Al", 0.8928, 0.2781, 0.9157], ["O", 0.492, 0.6003, 0.7406], ["Al", 0.601, 0.6286, 0.924], ["Ge", 0.6046, 0.755, 0.6591], ["O", 0.2731, 0.7471, 0.7531], ["O", 0.476, 0.4642, 0.8019], ["Al", 0.3934, 0.3444, 0.7844], ["O", 0.9102, 0.9146, 0.9787], ["Al", 0.1007, 0.1281, 0.8709], ["Ge", 0.4849, 0.3678, 0.9242], ["O", 0.4968, 0.4952, 0.4961], ["O", 0.1158, 0.1251, 0.4656], ["O", 0.7076, 0.0083, 0.5419], ["Al", 0.2459, 0.1592, 0.7785], ["O", 0.9502, 0.6387, 0.8874], ["O", 0.2621, 0.8899, 0.8131], ["Al", 0.6614, 0.1481, 0.5186], ["O", 0.0953, 0.5381, 0.7378], ["O", 0.3796, 0.3529, 0.6559], ["Ge", 0.2124, 0.3897, 0.9006], ["O", 0.9713, 0.2835, 0.9607], ["O", 0.9044, 0.1568, 0.792], ["O", 0.3579, 0.0492, 0.8752], ["O", 0.6738, 0.4469, 0.7077], ["O", 0.721, 0.8364, 0.4802], ["Al", 0.3653, 0.1978, 0.8722], ["O", 0.2848, 0.8132, 0.5232], ["O", 0.924, 0.3349, 0.5432], ["O", 0.8987, 0.9115, 0.8964], ["O", 0.576, 0.0698, 0.7062], ["O", 0.8196, 0.8157, 0.5604], ["Al", 0.3863, 0.411, 0.6029], ["O", 0.5803, 0.7011, 0.8082], ["O", 0.9233, 0.0373, 0.5815], ["O", 0.2712, 0.1711, 0.6755], ["O", 0.9702, 0.9154, 0.7829], ["O", 0.8838, 0.6839, 0.7495], ["O", 0.7176, 0.0118, 0.9387], ["O", 0.2765, 0.3047, 0.7493], ["Al", 0.4685, 0.6028, 0.8257], ["Al", 0.6086, 0.2881, 0.5889], ["Al", 0.7712, 0.5879, 0.7198], ["O", 0.0769, 0.6168, 0.6482], ["O", 0.7077, 0.8628, 0.7613], ["O", 0.2952, 0.8779, 0.9786], ["O", 0.3467, 0.2374, 0.8192], ["Al", 0.8582, 0.1206, 0.6764], ["Al", 0.58, 0.0502, 0.6505], ["O", 0.6262, 0.9012, 0.6525], ["Al", 0.1669, 0.0581, 0.6886], ["O", 0.6164, 0.1067, 0.4618], ["O", 0.6508, 0.6656, 0.5432], ["Al", 0.0216, 0.949, 0.9326], ["O", 0.5326, 0.2121, 0.5386], ["O", 0.7332, 0.4442, 0.5332], ["O", 0.8165, 0.7535, 0.8277], ["O", 0.6458, 0.1033, 0.7762], ["O", 0.8188, 0.4832, 0.954], ["O", 0.5246, 0.8649, 0.5462], ["Al", 0.7632, 0.6797, 0.5797], ["O", 0.7433, 0.6852, 0.9095], ["O", 0.5051, 0.6169, 0.8792], ["O", 0.8675, 0.5696, 0.5875], ["O", 0.0886, 0.6728, 0.8123], ["O", 0.7246, 0.3792, 0.6186], ["Al", 0.2233, 0.763, 0.9504], ["O", 0.8302, 0.0376, 0.7189], ["O", 0.1509, 0.4748, 0.8632], ["O", 0.2688, 0.9317, 0.7005], ["O", 0.3121, 0.2565, 0.492], ["Al", 0.0033, 0.6019, 0.7708], ["Al", 0.5939, 0.519, 0.5378], ["Al", 0.1412, 0.5386, 0.688], ["O", 0.3746, 0.0688, 0.7619], ["O", 0.0857, 0.2156, 0.5998], ["Al", 0.5875, 0.7498, 0.7545], ["O", 0.1465, 0.6613, 0.9929], ["O", 0.5955, 0.4664, 0.9286], ["O", 0.5116, 0.3025, 0.751], ["Al", 0.3734, 0.685, 0.8957], ["O", 0.1768, 0.9983, 0.6354], ["O", 0.1503, 0.4336, 0.5435], ["O", 0.588, 0.1585, 0.9824]]}, "definitions": "The barrier for holes is the channel's valence edge less the insulator's, and that for electrons is the insulator's conduction edge less the channel's. By our own rule, the glass's valence edge passes over one filled level for every 20 anions, which in oxides usually puts it 0.2 to 0.7 eV under the highest, and with nitrogen can put it further. Its conduction edge passes over up to as many empty levels that are spread over fewer than ten atoms.", "run_times": ["r²SCAN and HSE06 on the channel's crystal in our DFT code (8 atoms): 44 s on 16 vCPUs (Intel Xeon).", "melt, quench and vibrations of the glass with PET-MAD, 6 runs (125 atoms): 2,701 to 3,593 s each on 4 vCPUs (AMD EPYC).", "r²SCAN relaxation of the glass in our DFT code, 6 runs (125 atoms): 142 to 636 s each on 16 vCPUs (AMD EPYC, Intel Xeon).", "levels of the glass in our DFT code, once with HSE06 and twice with dielectric-dependent PBE0, 6 runs (125 atoms): 190 to 408 s each on 16 vCPUs (AMD EPYC, Intel Xeon).", "melt and quench of the insulator on the channel with PET-MAD, 10 runs (257 atoms): 983 to 1,612 s each on 16 vCPUs (AMD EPYC).", "r²SCAN relaxation of the stack in our DFT code, 10 runs (257 atoms): 194 to 451 s each on 16 vCPUs (AMD EPYC, Intel Xeon)."]}